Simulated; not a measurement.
{"formula": "La2MgGeO6", "space_group": "R-3", "property": "point defect", "of": {"defect": "N on O's site"}, "method": {"name": "HSE06 supercell at one k-point, with the atoms held where r²SCAN left them after a search in PBEsol, and corrected for its size", "program": "VASP 6.6.1, with our DFT code for the band gap and the permittivities, and pydefect 0.10.1 for the correction", "known_error": "Only two deep acceptors' levels were checked, which were 0.06 and 0.13 eV deeper than measured."}, "notes": ["Charges from +3 to −1 were calculated, in a supercell of 70 atoms whose images lie 9.5 Å apart. There, at one mean-value k-point, away from Γ, VASP relaxed 15 defect structures with PBEsol, and then, with r²SCAN, the best at each charge that the defect held. A relaxation stops, often at its first step in the second functional, once it is predicted to gain under 4 meV more in the first or 8 meV in the second, and that gain is counted. One that runs out of steps may have up to 50 meV left. The size correction (after Kumagai and Oba) uses a static permittivity of 22 to 33 by axis.", "Only the nearest neighbours are listed, so longer bonds may be left out.", "The remaining notes are on the crystal's structure and ground state.", "The gap in r²SCAN is typically 20 to 30% too narrow, by our tests."], "caution": "Some of these results are doubtful; see the notes after them.", "values": {"host_band_gap_eV": 6.0, "stable_charges": null, "transition_levels": [{"charges": "+3/+2", "above_valence_band_eV": 1.45, "below_conduction_band_eV": 4.55}, {"charges": "+2/0", "above_valence_band_eV": null, "below_conduction_band_eV": null}, {"charges": "0/-1", "above_valence_band_eV": 1.99, "below_conduction_band_eV": 4.0}]}, "structure": {"cell": {"a": 5.521, "c": 13.334}, "sites": [["La", "6c", 0, 0, 0.2506], ["Mg", "3a", 0, 0, 0], ["Ge", "3b", 0, 0, 0.5], ["O", "18f", 0.0148, 0.4494, 0.2477]], "relaxed_in": "r²SCAN", "starting_structure": "a measured one from the Crystallography Open Database"}, "ground_state": {"method": "r²SCAN", "program": "our DFT code", "energy_above_hull_meV_per_atom": 0, "magnetic_order": "none"}, "notes_on_the_results": {"notes": ["VASP then ran HSE06 on five of the defect's structures and on the perfect cell, with the atoms held. Those are the states that were stable in r²SCAN or might become so, and the hybrid hasn't tested any other charge. The valence-band top is the perfect cell's highest level, moved by r²SCAN's step from its k-point to the true top, and the gap of 6.0 eV is HSE06's by our DFT code.", "The study in r²SCAN has these doubts. The closed shell at a charge of +1 came out unstable beside a stable open one, from whose structure it wasn't started. So a lower form or spin of it may have been missed, and its energy and levels aren't settled. The hybrid ran only on its structures, so a level beside a charge of +1 isn't settled here either.", "As the Fermi level rises through the gap, the defect's charge seems to go from +3 to +2, then 0, then −1. (+3/+2) lies 1.45 eV above the valence-band top and 4.55 eV below the conduction-band bottom. (+2/0) isn't settled, and came out 1.47 eV above the valence-band top and 4.52 eV below the conduction-band bottom. It takes more than one electron at once, but there the charge +1 lies 0.03 eV higher, so near that a negative U isn't shown. (0/−1) lies 1.99 eV above the valence-band top and 4.00 eV below the conduction-band bottom.", "Counting from the valence-band top, the study from r²SCAN's energies, in the same gap, has (+3/+2) at 1.22 eV; (+2/0) at 1.35 eV; (0/−1) at 2.05 eV. Not all of that study's levels are settled.", "At a charge of −1, it has 1 Ge at 1.86 Å, 1 Mg at 2.05 Å and 3 La at 2.42 to 2.70 Å, where O had 1 Ge at 1.89 Å, 1 Mg at 2.04 Å and 3 La at 2.44 to 2.78 Å. At a charge of 0, with one unpaired electron and 72% of the atoms' spin on one N, it has 1 Ge at 1.91 Å, 1 Mg at 2.09 Å and 3 La at 2.49 to 2.77 Å, where O had 1 Ge at 1.89 Å, 1 Mg at 2.04 Å and 3 La at 2.44 to 2.78 Å. At a charge of +2, with one unpaired electron and 60% of the atoms' spin on one N, it has 1 O at 1.38 Å, 1 Ge at 1.87 Å and 2 La at 2.44 to 2.62 Å, where O had 1 Ge at 1.89 Å, 1 Mg at 2.04 Å and 3 La at 2.44 to 2.78 Å (of which 1 La is now 3.66 Å away and 1 Mg is now 3.05 Å away), and lies 1.1 Å off the site. At a charge of +3, it has 2 O at 1.44 to 1.47 Å, 1 Ge at 1.83 Å and 1 La at 2.52 Å, where O had 1 Ge at 1.89 Å, 1 Mg at 2.04 Å and 3 La at 2.44 to 2.78 Å (of which 2 La are now 2.88 to 4.00 Å away and 1 Mg is now 3.32 Å away), and lies 1.4 Å off the site.", "Much of the conduction-band bottom lies on La, whose 4f levels r²SCAN misplaces, so the defect's levels are less sure than usual.", "HSE06 often makes so wide a gap too narrow, by a few tenths of an eV or, in the widest, by over 2 eV, so levels may lie further from one edge or both than is given, and one just inside the true gap may be missed.", "The remaining notes are on the crystal's structure and ground state.", "The crystal's relaxation began in space group R3 with 10 atoms in the primitive cell, and ended within 0.03 Å of the higher symmetry of space group R-3."]}, "run_times": {"this_property": ["Our DFT code, r²SCAN single point, 2 runs (10 atoms): 4 s (80 k-points) and 6 s (7×7×7 k-mesh) on 4 vCPUs (AMD EPYC).", "Our DFT code, HSE06 single point with band energies (10 atoms, 50 k-points, bands at 3 k-points): 28 s on 16 vCPUs (AMD EPYC).", "Our DFT code, r²SCAN single point with band energies (10 atoms, 162 k-points, bands at 4 k-points): 7 s on 4 vCPUs (AMD EPYC).", "Our DFT code, r²SCAN DFPT Γ-point phonons, permittivity and Born charges with their ground state (10 atoms, 80 k-points, further k-points of its own for the field's response): 17 s on 16 vCPUs (AMD EPYC).", "pydefect, finite-size charge corrections, 20 runs: 2 to 3 s each on 4 vCPUs (AMD EPYC), summing to 46 s.", "Its runs, timed or not, include those on the perfect crystal, and the semilocal search for the defect's structures."]}}